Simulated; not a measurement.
{"formula": "BaZn3(BO3)2F2", "space_group": "P-3", "property": "surface energy and band edges", "of": {"face": "(0 0 0 1)", "terminations": ["Zn, with BO3 at 0.31 Å beneath it as cut", "F, with Ba at 0.25 Å beneath it as cut"]}, "method": {"name": "r²SCAN on a slab, with HSE06 for the band edges that are marked so", "program": "dft", "known_error": "In our tests on ten faces, ionisation energies were on average 0.4 eV off in HSE06 and 0.8 in r²SCAN, and up to 1.1 and 1.7 too low (MgO), and seven faces' affinities 0.3 and 0.4 eV off on average, and up to 0.9 and 1.2; the surface energy is untested."}, "notes": ["The band edges are the crystal's own, and leave out the face's states in the gap, which either side may hold.", "The cut breaks 14.5 Ba–O (3.03 Å) and 4.8 Zn–F (1.98 Å) bonds per nm², for the two new faces together.", "The slab's two sides differ, so its energy and stress are their means, and any pair of numbers is in the order of the terminations.", "The slab is bare and stoichiometric. A learned potential (PET-OMat) chose its cut and starting positions, from which r²SCAN relaxed it, with its middle held. A reconstruction may have been missed.", "The remaining notes are on the crystal's structure and ground state.", "The gap in r²SCAN is typically 20 to 30% too narrow, by our tests."], "caution": "Some of these results are doubtful; see the notes after them.", "values": {"mean_surface_energy_J_per_m2": 0.58, "ionisation_energy_eV": [6.19, 5.6], "electron_affinity_eV": [1.84, 1.25], "ionisation_energy_hse06_eV": [7.05, 6.57], "electron_affinity_hse06_eV": [1.37, 0.88], "empty_surface_states_below_conduction_bottom_eV": 0.2, "mean_tensile_surface_stress_averaged_over_directions_N_per_m": 0.7, "outer_atoms_move_out_from_slab_middle_A": [{"Zn": -0.2}, {"F": 0.06}]}, "structure": {"cell": {"a": 4.89, "c": 7.695}, "sites": [["Ba", "1a", 0, 0, 0], ["Zn", "1b", 0, 0, 0.5], ["Zn", "2d", "1/3", "2/3", 0.289], ["B", "2d", "1/3", "2/3", 0.6718], ["O", "6g", 0.0721, 0.3683, 0.67], ["F", "2d", "1/3", "2/3", 0.0318]], "relaxed_in": "r²SCAN", "starting_structure": "a calculated one from the Open Quantum Materials Database", "slab": {"atoms": 42, "thickness_A": 23.1, "surface_cell": {"a": 4.89, "b": 4.89, "gamma": 120.0}}}, "ground_state": {"method": "r²SCAN", "program": "dft", "energy_above_hull_meV_per_atom": 12, "magnetic_order": "none"}, "notes_on_the_results": {"notes": ["The lowest of the face's empty states lies only 1.45 eV under the lower of the two vacuum levels. If it's on that side, it may reach well outside the face.", "Another cut of this face gives 0.6 J/m²."]}, "run_times": {"this_property": ["The learned potential PET-OMat, first guess at the structure, which DFT may not use (14 atoms): 9 s on 4 vCPUs (Intel Xeon).", "The learned potential PET-OMat, screening and relaxations of candidate slabs, 3 runs (at most 128 atoms): from 2.5 min (1 face) to 10 min (12 faces) on 16 vCPUs (AMD EPYC), summing to 16 min.", "r²SCAN single point, 16 runs: from 11 s (42 atoms, 6 k-points, cell with vacuum) to 1.9 min (140 atoms, 9 k-points, cell with vacuum) on 16 vCPUs, summing to 8.4 min.", "r²SCAN single point, 5 runs: from 11 s (14 atoms, 100 k-points) to 62 s (28 atoms, 25 k-points, cell with vacuum) on 4 vCPUs (Intel Xeon), summing to 2.6 min.", "r²SCAN relaxation in a fixed cell, 10 runs (cell with vacuum): from 13 s (42 atoms, 16 k-points, 3 steps) to 1.9 min (84 atoms, 8 k-points, 10 steps) on 16 vCPUs, summing to 9.6 min.", "r²SCAN single point with band energies, 5 runs (cell with vacuum): from 38 s (42 atoms, 25 k-points, bands at 14 k-points) to 3.5 min (140 atoms, 9 k-points, bands at 17 k-points) on 16 vCPUs (Intel Xeon), summing to 9.2 min.", "r²SCAN single point with band energies, 2 runs (14 atoms, bands at 1 k-point): 9 s (36 k-points) and 9 s (48 k-points) on 4 vCPUs (Intel Xeon).", "HSE06 single point with band energies (14 atoms, 36 k-points, bands at 1 k-point): 14 s on 16 vCPUs (Intel Xeon).", "HSE06 single point, 5 runs (cell with vacuum): from 43 s (28 atoms, 9 k-points) to 2.8 min (84 atoms, 4 k-points) on 16 vCPUs (Intel Xeon), summing to 9.4 min.", "Together these used 14 vCPU-hours.", "These runs were for 5 cuts of its faces together."]}}